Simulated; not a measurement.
{"formula": "MnPd7Sb2As2", "space_group": "I4/mmm", "property": "electric field gradients and quadrupole couplings", "method": {"name": "r²SCAN", "program": "dft", "known_error": "In our tests on 74 crystals, none a known magnet or with a U, 83 quadrupole couplings lay typically 10% from the measured ones, but small ones can be far off, and in four salts with nearly degenerate d orbitals Fe's Mössbauer splittings were mostly 1.6 to 3 times too large."}, "notes": ["The gradients are for atoms at rest. Vzz is the tensor's principal value of largest size. A coupling is the size of eQVzz/h, for the isotope's tabulated quadrupole moment Q (Stone, IAEA, INDC(NDS)-0833, 2021). A site's number counts its element's sites in the structure's order.", "Spin–orbit coupling is left out, which can move the gradients at and beside Sb. In our tests it moved some heavy elements' by next to nothing, and Bi's in Bi₂Se₃ by over half.", "The gradients are those of the magnetic state, whose order, uneven filling of the orbitals or slight distortion can give a site a gradient or an asymmetry that the structure's symmetry forbids. Where it makes a site's atoms differ, the largest is given. An NQR line leaves out the hyperfine field of that order, which would split it.", "The remaining notes are on the crystal's structure and ground state.", "r²SCAN can give a metal moments that are too large, or that the real one lacks, and can choose the wrong order."], "caution": "Some of these results are doubtful; see the notes after them.", "structure": {"cell": {"a": 3.882, "c": 30.097}, "sites": [["Mn", "2a", 0, 0, 0], ["Pd", "2b", 0, 0, 0.5], ["Pd", "4e", 0, 0, 0.3022], ["Pd", "8g", 0, 0.5, 0.0666], ["Sb", "4e", 0, 0, 0.2131], ["As", "4e", 0, 0, 0.3842]], "relaxed_in": "r²SCAN", "starting_structure": "a calculated one from the Alexandria database"}, "values": {"sites": {"Mn": {"Vzz_1e21_V_per_m2": -0.21, "asymmetry": 0.0, "isotope": "55Mn", "quadrupole_coupling_size_MHz": 1.71, "highest_NQR_line_MHz": 0.514}, "Pd1": {"Vzz_1e21_V_per_m2": null}, "Pd2": {"Vzz_1e21_V_per_m2": null}, "Pd3": {"Vzz_1e21_V_per_m2": null}, "Sb": {"Vzz_1e21_V_per_m2": -6.93, "asymmetry": 0.0, "isotope": "121Sb", "quadrupole_coupling_size_MHz": 91.0, "highest_NQR_line_MHz": 27.3}, "As": {"Vzz_1e21_V_per_m2": -9.27, "asymmetry": 0.0, "Vzz_axis": "along c (towards a neighbouring Pd)", "isotope": "75As", "quadrupole_coupling_size_MHz": 69.7, "highest_NQR_line_MHz": 34.9}}}, "ground_state": {"method": "r²SCAN", "program": "dft", "energy_above_hull_meV_per_atom": 79, "magnetic_order": "ferromagnetic"}, "notes_on_the_results": {"notes": ["In 10²¹ V/m², Vzz comes out as −5.05 (asymmetry 0.00) at Pd1, −6.98 (asymmetry 0.00) at Pd2 and +3.31 (asymmetry 0.06) at Pd3. That isn't given as a value, since it's what is left of large parts that cancel, on which our codes have disagreed.", "By Löwdin's projections, As's p orbital along the axis of Vzz holds 1.24 electrons, and the two across it 1.10 each on average. These counts move charge from anions to cations, so they compare only between sites with like neighbours, and to about 0.03 electron. In our tests an imbalance of under 0.2 electron followed the gradient poorly.", "At Mn and Sb, a coarser mesh of k-points may change the gradient by up to a quarter, or by 0.04 × 10²¹ V/m² where it is small."]}, "run_times": {"this_property": ["r²SCAN single point with electric field gradients, 2 runs (12 atoms, spin-polarised): 52 s (400 k-points) and 97 s (1,024 k-points) on 16 vCPUs (Intel Xeon).", "r²SCAN single point (12 atoms, 400 k-points, spin-polarised): 46 s on 16 vCPUs (Intel Xeon).", "Together these used 52 vCPU-minutes."]}}